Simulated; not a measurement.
{"formula": "Ba2BN2Cl", "space_group": "I4_132", "property": "Bader charges", "method": {"name": "r²SCAN, with Bader's analysis of the density", "program": "our DFT code", "known_error": "In our tests on over 100 crystals, our DFT code's and VASP's mean charges of an element differed by 0.01 e in the median, and by about 0.3 e at most, in perchlorates, where our DFT code's match a calculation with all the electrons."}, "notes": ["Sites are numbered by element in the order of the structure's list, and are given only where an element's atoms differ by 0.05 e or more.", "A Bader charge is not an oxidation state: in a salt it's usually smaller, and in an alloy it also counts how the atoms share the space.", "Our own script averages the atoms' charges, and gives any maximum of the density on a bond between two like atoms of a non-metal or metalloid to those atoms.", "The remaining notes are on the crystal's structure and ground state.", "A real form can lie above another if it is made at high pressure or temperature. DFT can also misrank two forms, as r²SCAN puts rutile above anatase, and hcp Co above bcc.", "The gap in r²SCAN is typically 20 to 30% too narrow, by our tests."], "values": {"mean_charges_e": {"Ba": 1.53, "B": 2.06, "N": -2.15, "Cl": -0.83}, "charges_of_unlike_sites_e": {"Ba1": 1.49, "Ba2": 1.58, "Ba3": 1.52}, "mean_basin_volumes_Å3": {"Ba": 26.5, "B": 3.3, "N": 20.9, "Cl": 35.3}}, "structure": {"cell": {"a": 14.743}, "sites": [["Ba", "8b", 0.875, 0.875, 0.875], ["Ba", "16e", 0.0312, 0.0312, 0.0312], ["Ba", "24f", 0.4089, 0, 0.25], ["B", "24h", 0.125, 0.4144, 0.8356], ["N", "48i", 0.0423, 0.4399, 0.8631], ["Cl", "24h", 0.125, 0.2337, 0.0163]], "relaxed_in": "r²SCAN", "starting_structure": "a calculated one from the Materials Project"}, "ground_state": {"method": "r²SCAN", "program": "our DFT code", "energy_above_hull_meV_per_atom": 10, "magnetic_order": "none"}, "notes_on_the_results": {"notes": ["The remaining notes are on the crystal's structure and ground state.", "The crystal lies 10 meV per atom above another structure of this formula, one from OQMD in space group R-3m."]}, "run_times": {"this_property": ["Our DFT code, r²SCAN single point with Bader charges (72 atoms, 3×3×3 k-mesh): 1.7 min on 16 vCPUs (Intel Xeon)."]}}